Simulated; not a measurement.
{"formula": "Tl2PdBrCl3", "space_group": "Amm2", "property": "band gap under pressure", "method": {"name": "r²SCAN+rVV10, from cells of slightly less and more volume with the shape and atoms relaxed, at 0 K", "program": "dft", "known_error": "In our tests of r²SCAN on nine mostly stiff crystals without moments, the gap's dE/d ln V was on average 1.0 eV from the measured one and its dE/dP 7 meV per GPa, though a soft crystal's error per GPa can be many times that."}, "notes": ["The slopes leave out spin–orbit coupling, which can change them."], "caution": "The crystal's structure or ground state is in some doubt; see the notes after the results.", "structure": {"cell": {"a": 4.167, "b": 10.334, "c": 9.893}, "sites": [["Tl", "4d", 0, 0.2417, 0], ["Pd", "2b", 0.5, 0, 0.2513], ["Br", "2b", 0.5, 0, 0.498], ["Cl", "2b", 0.5, 0, 0.0157], ["Cl", "4e", 0.5, 0.2239, 0.2508]], "relaxed_in": "r²SCAN+rVV10", "starting_structure": "a calculated one from the Open Quantum Materials Database"}, "values": {"gap_slope_with_pressure_meV_per_GPa": -233, "gap_slope_with_log_volume_eV": 4.49, "least_direct_gap_slope_with_log_volume_eV": 2.14, "hydrostatic_bulk_modulus_GPa": 19.3}, "ground_state": {"method": "r²SCAN+rVV10", "program": "dft", "energy_above_hull_meV_per_atom": 12, "band_gap_eV": 0.84, "band_gap_with_spin_orbit_eV": 0.82, "magnetic_order": "none"}, "notes_on_the_results": {"notes": ["With 2% less and more volume (steps of 0.02 in ln V), and the shape and atoms relaxed, the pressure changes by +0.41 and −0.36 GPa, which is a bulk modulus of 19.3 GPa. Each 1% of volume changes a by 0.28%, b by 0.29% and c by 0.43%.", "The r²SCAN+rVV10 gap changes by −92 meV when squeezed and by +88 meV when stretched, so dE/d ln V is 4.49 eV and dE/dP is −233.3 meV per GPa.", "The least direct gap changes by −45 meV when squeezed and by +40 meV when stretched, so its dE/d ln V is 2.14 eV and its dE/dP is −110.9 meV per GPa.", "The remaining notes are on the crystal's structure and ground state.", "In our tests on compounds of Rh, Ir, Pd, Pt or Au with oxygen or a halogen, so narrow a gap in r²SCAN+rVV10 was typically 45 to 65% narrower than HSE06's, which may itself be too wide."]}, "run_times": {"this_property": ["r²SCAN+rVV10 relaxation in a fixed cell, 6 runs (7 atoms, 180 k-points): from 4 s (1 step) to 22 s (5 steps) on 16 vCPUs, summing to 53 s.", "r²SCAN+rVV10 single point with band energies, 3 runs (7 atoms, 120 k-points, bands at 32 k-points): 10 to 30 s each on 4 vCPUs, summing to 69 s.", "Together these used 19 vCPU-minutes."]}}